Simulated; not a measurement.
{"property": "XPS core-level shifts at a defect", "host": "monoclinic ZrO₂", "formula": "ZrO2", "space_group": "P2_1/c", "defect": "Pb on a site of Zr", "symbol": "Pb_Zr(-2)", "charge": -2, "series": ["Core-level shifts of Pb in monoclinic ZrO₂", "Core-level shifts of the host's atoms around a guest on a site of Zr in monoclinic ZrO₂"], "method": "Every value is calculated by DFT, and not measured, in the plane-wave PAW program VASP 6.6.1. The cell has 144 sites, on a lattice from r²SCAN in our DFT code, with one mean-value k-point, a cutoff of 410 eV and the PAW files O, Pb_d and Zr_sv. The start is the lowest state of this charge in an earlier search of many sites, shapes and spins, in r²SCAN and HSE06. Its relaxation is in the meta-GGA r²SCAN, as a closed shell. That state's bonds, charges and core levels are used to choose at most three atoms, within 5.5 Å of the defect. On that structure, r²SCAN, the screened hybrid HSE06 and the GGA PBEsol give each one's binding energy as the difference of two total energies (ΔSCF), without and with a whole core hole. Its electron leaves the cell, the valence electrons relax, and the atoms and the other core electrons are held. The hole has no spin, and there is no spin–orbit coupling. Such an energy holds a constant of the PAW file, so only its shift is given, from a reference in the same supercell. Our own code aligns each cell with the perfect one by its far atoms' core levels, and takes out the potential of a charged defect's images, as Kumagai and Oba's point charges (Phys. Rev. B 89, 195205) in the crystal's calculated static permittivity. Bader charges are from critic2, with the smooth valence density summed in the whole density's basins, so they can differ from all-electron ones. The warm-ups start from neutral atoms' density, which in a charged cell draws a harmless warning from VASP's mixer (BRMIX).", "definitions": "A positive shift is to a higher binding energy. It's that between two peaks of one sample, with one Fermi level, in the limit of few defects. A defect that moves the Fermi level also moves all the peaks together, which isn't counted. A charged defect's own potential is counted, with no screening by free carriers or by a nearby defect of the other sign. The initial-state part is from the Kohn–Sham core level in the ground state, and the screening part is the rest, which is negative where the electrons screen the hole better than at the reference. The final state is the one that an SCF with a closed shell reached, and there are no satellites, widths or intensities. Few atoms lie beside a dilute defect, so a shift doesn't show that its peak could be seen. A small v is a vacancy.", "lab_check": "This method missed its lab check, whose mark was a mean miss of 25%. On 36 shifts of a host's atom with one or two known bonds changed, r²SCAN's mean miss was 0.63 eV, or 56% of the measured shifts' mean size (59% in HSE06 and 52% in PBEsol). Of the 34 that were measured at 0.3 eV or more, it gave 33 the right sign and 1 almost no shift, but it gave the smaller shift of Si–H in silicon the wrong sign. All are lines of O, C, Si, Ge or As, so no metal's line was checked, and none was measured at a lone defect in a bulk crystal. They are of the same bond at a surface, at an interface or in a film, where its strain, screening and charge differ. Our shift was too large in 13 of the 14 where our defect was charged (mostly O–H), and too small in 15 of the 22 where it was neutral. On 6 shifts between two forms of a guest, mostly in heavily doped or implanted samples, r²SCAN's mean miss was 2.55 eV (89%), with every sign right. Most of that miss is from two shifts in SiO₂ between forms of opposite charge, which it made about 2.5 times too large.", "known_error": "In our tests in r²SCAN, a cell about twice as large moved 35 shifts at 16 charged defects by a mean 0.02 eV (1.5% of their mean size) and at most 0.08, and 12 shifts at 6 neutral ones by a mean 0.04 eV (6%) and at most 0.15, at a deep defect in silicon. A cutoff of 600 eV with harder PAW files for the light elements moved 20 shifts by a mean 0.01 eV (0.7%). Like atoms' core levels in the perfect cells differ by up to 0.04 eV, and mostly by under 0.01, so a shift of under 0.1 eV means little. Searching 47 defects again, with three times the random moves, found a state that was over 0.1 eV lower at 5 of their 154 stable charges (3%), all in oxides.", "notes": ["Pb's PAW file holds its 5s and 5p shells frozen. It wasn't tested, but in our tests on gas molecules such files made W's and Pt's 4f shifts 31 and 4% larger than all-electron ΔSCF's in PySCF."], "lines": [{"line": "Pb 4f", "atom": "Pb1", "which": "the defect's own Pb", "neighbours_in_r²SCAN": "7 O at 2.26 to 2.56 Å", "Bader_charge_in_r²SCAN_e": 1.44, "against": "the line of Pb_Zr(0) in the same crystal", "shift_eV": {"r²SCAN": -1.59, "HSE06": -1.84, "PBEsol": -1.5}, "agreement_between_methods": "The three methods agree on the sign. They span 0.34 eV, or 21% of their mean size.", "parts_in_r²SCAN_eV": {"initial_state": -1.83, "screening": 0.24}, "alignment_and_images_included_in_r²SCAN_eV": -0.31, "reference_sites_in_r²SCAN": [{"neighbours": "7 O at 2.12 to 2.38 Å", "Bader_charge_e": 2.19}]}, {"line": "O 1s", "atom": "O3", "which": "the O whose bonds the defect changes most, or one of several such, which is on or near a site of its own, 2.3 Å from the nearest part of the defect", "neighbours_in_r²SCAN": "2 Zr at 1.96 to 2.08 Å and 1 Pb at 2.29 Å", "Bader_charge_in_r²SCAN_e": -1.27, "against": "the line of O on the same kind of site in the perfect crystal", "shift_eV": {"r²SCAN": -0.82, "HSE06": -0.87, "PBEsol": -0.78}, "shift_from_the_mean_line_of_all_its_sites_eV": {"r²SCAN": -1.05, "HSE06": -1.12, "PBEsol": -1.0}, "agreement_between_methods": "The three methods agree on the sign. They span 0.09 eV, or 11% of their mean size.", "parts_in_r²SCAN_eV": {"initial_state": -0.7, "screening": -0.12}, "alignment_and_images_included_in_r²SCAN_eV": -0.28, "reference_sites_in_r²SCAN": [{"share": 0.5, "neighbours": "4 Zr at 2.15 to 2.27 Å", "Bader_charge_e": -1.36, "shift_from_the_mean_eV": 0.22}, {"is_this_atom's": true, "share": 0.5, "neighbours": "3 Zr at 2.05 to 2.16 Å", "Bader_charge_e": -1.3, "shift_from_the_mean_eV": -0.22}]}, {"line": "Zr 3d", "atom": "Zr17", "which": "of the Zr at and around the defect, the one with the largest initial-state shift, which is on or near a site of its own, 4.0 Å from the nearest part of the defect", "neighbours_in_r²SCAN": "7 O at 1.96 to 2.28 Å", "Bader_charge_in_r²SCAN_e": 2.62, "against": "the line of Zr in the perfect crystal", "shift_eV": {"r²SCAN": -0.61, "HSE06": -0.62, "PBEsol": -0.59}, "agreement_between_methods": "The three methods agree on the sign. They span 0.03 eV, or 5% of their mean size.", "parts_in_r²SCAN_eV": {"initial_state": -0.51, "screening": -0.1}, "alignment_and_images_included_in_r²SCAN_eV": -0.26, "reference_sites_in_r²SCAN": [{"neighbours": "7 O at 2.05 to 2.27 Å", "Bader_charge_e": 2.66}]}], "structure_in_r²SCAN": {"shape": "One Pb lies on a 7-fold site of Zr, with 7 O at 2.26 to 2.56 Å.", "largest_force_eV_per_Å": 0.04, "triplet_above_the_closed_shell_at_this_structure_and_k_point_eV": 2.83, "nearest_and_most_shifted_atoms": {"columns": "atom, x, y and z (Å from the defect's middle), Bader charge (e), and initial-state shift (eV; O 1s, Pb 4f and Zr 3d) from its own site in the perfect crystal, or for one of the defect's own atoms from its reference", "rows": ["Pb1 0.000 0.000 0.000 +1.44 -1.83", "O2 1.985 1.015 0.364 -1.27 -0.57", "O3 1.142 -1.844 -0.728 -1.27 -0.70", "O4 -0.873 1.589 -1.587 -1.32 -0.62", "O5 0.755 -0.755 2.173 -1.28 -0.57", "O6 -1.331 1.647 1.328 -1.32 -0.52", "O7 -1.813 -1.325 1.169 -1.34 -0.72", "O8 -1.322 -1.258 -1.789 -1.34 -0.73", "Zr9 2.454 0.359 2.261 +2.63 -0.47", "Zr10 -2.335 2.547 -0.409 +2.65 -0.32", "Zr11 0.387 -2.277 -2.613 +2.65 -0.44", "Zr12 -2.258 -2.666 -0.393 +2.65 -0.34", "Zr13 -0.504 -2.240 2.672 +2.63 -0.46", "Zr14 -2.730 0.351 2.244 +2.66 -0.38", "Zr15 -1.873 0.354 -3.046 +2.65 -0.37", "O16 -3.498 0.995 0.307 -1.30 -0.36", "Zr17 2.874 -2.716 -0.426 +2.62 -0.51", "O18 4.185 1.500 1.274 -1.35 -0.58"]}, "references": {"Pb_Zr(0)": "One Pb lies on a 7-fold site of Zr, with 7 O at 2.12 to 2.38 Å."}, "primitive_cell_Å": ["5.1534 0.0000 -0.0098", "0.0000 5.2249 0.0000", "-0.8617 0.0000 5.2606"], "supercell_matrix": [[-1, -2, -1], [1, -2, 1], [-2, 1, 1]], "nearest_image_Å": 12.5}, "run_times": ["r²SCAN relaxation in VASP, with core levels and a triplet's single point, 2 runs (144 atoms): 649 to 1,589 s each on 16 vCPUs (AMD EPYC).", "r²SCAN relaxation of the perfect cell in VASP, with core levels and Bader charges (144 atoms): 405 s on 16 vCPUs (AMD EPYC).", "r²SCAN single point in VASP, and its Bader charges in critic2, 3 runs (144 atoms): 259 to 408 s each on 16 vCPUs (AMD EPYC).", "r²SCAN single points without a core hole and with each, in VASP, from a semilocal warm-up, 4 runs (144 atoms): 500 to 1,429 s each on 16 vCPUs (AMD EPYC).", "HSE06 single point without a core hole, in VASP, from a semilocal warm-up, 3 runs (144 atoms): 1,039 to 1,351 s each on 16 vCPUs (AMD EPYC).", "HSE06 single point with a core hole, in VASP, from a semilocal warm-up, 7 runs (144 atoms): 802 to 1,722 s each on 16 vCPUs (AMD EPYC).", "PBEsol single points without a core hole and with each, in VASP, from a semilocal warm-up, 4 runs (144 atoms): 239 to 553 s each on 16 vCPUs (AMD EPYC, Intel Xeon).", "PBEsol single point without a core hole, in VASP, from a semilocal warm-up (144 atoms): 140 s on 16 vCPUs (AMD EPYC)."]}